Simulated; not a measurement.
{"material": "amorphous Ge₄₄In₁₁Se₂₇Te₁₈", "nominal_atomic_percent": {"Ge": 44.0, "In": 11.0, "Se": 27.0, "Te": 18.0}, "how_its_cells_were_made": "A learned potential (a NEP) cooled 6 melts of about 100 atoms (starting temperature 1200 K) at 0.7 K/ps, under 0.3 GPa, and another, PET-MAD, annealed them. VASP, in r²SCAN+rVV10 without spin, then relaxed each glass's atoms and volume at 0 K. The melts were cooled under a load, which was chosen to bring six trial glasses near their measured densities. So fast a quench leaves more disorder than a real glass has, and the composition may really crystallise or unmix.", "cell": "Number 3 of 6. One cell's values scatter about the glass's.", "atoms_in_the_cell": {"Ge": 44, "In": 10, "Se": 27, "Te": 18}, "structure": {"method": "A learned potential's quench, last relaxed in r²SCAN+rVV10 by our DFT code.", "cubic_cell_side_angstrom": 13.962, "positions_angstrom": {"Ge": [[3.79, 11.35, 3.32], [0.87, 0.59, 0.32], [1.19, 11.14, 2.93], [10.62, 8.15, 10.86], [5.63, 11.06, 8.81], [6.97, 6.27, 12.13], [6.39, 13.79, 13.53], [10.69, 10.4, 7.5], [13.27, 13.3, 10.58], [9.97, 8.23, 8.46], [11.99, 0.04, 2.22], [9.36, 11.9, 8.92], [3.19, 3.02, 7.48], [10.94, 5.52, 13.73], [9.3, 7.16, 12.79], [6.25, 2.35, 13.86], [6.08, 0.3, 3.27], [13.64, 9.26, 12.88], [2.94, 6.32, 13.93], [6.19, 8.63, 8.61], [9.85, 12.59, 1.69], [2.61, 11.84, 13.43], [5.72, 4.26, 1.49], [5.46, 6.41, 0.29], [8.31, 7.54, 3.09], [11.83, 6.94, 7.47], [9.88, 0.82, 12.7], [10.41, 5.54, 4.87], [13.02, 7.41, 11.14], [10.1, 0.35, 8.73], [7.42, 12.17, 1.2], [13.93, 0.27, 8.22], [4.06, 10.86, 6.74], [6.58, 2.44, 10.41], [3.93, 5.5, 8.26], [8.46, 2.46, 4.4], [1.61, 8.4, 0.34], [6.64, 11.84, 3.63], [7.28, 4.92, 6.61], [0.4, 9.56, 6.66], [9.61, 9.44, 13.79], [3.64, 3.45, 2.65], [7.93, 7.31, 7.3], [2.48, 3.13, 4.91]], "In": [[10.18, 3.28, 1.2], [3.45, 0.9, 11.23], [6.53, 0.71, 7.37], [1.19, 13.13, 6.13], [3.44, 8.62, 11.16], [13.78, 5.17, 2.69], [7.72, 11.02, 11.01], [3.62, 6.63, 3.62], [13.15, 3.21, 6.0], [10.27, 10.01, 4.89]], "Se": [[2.64, 6.17, 11.57], [7.29, 10.25, 13.74], [11.74, 3.72, 3.64], [12.85, 10.67, 8.37], [4.66, 12.69, 12.14], [8.04, 1.36, 2.14], [7.8, 8.75, 5.28], [12.48, 1.54, 0.33], [11.08, 4.66, 7.18], [3.74, 12.91, 5.3], [4.97, 5.62, 5.98], [3.8, 8.08, 8.45], [11.36, 1.21, 10.62], [1.15, 8.7, 2.67], [13.6, 11.43, 4.76], [1.97, 11.06, 7.88], [10.52, 10.18, 1.99], [12.05, 7.48, 5.1], [6.22, 8.45, 11.1], [3.47, 9.41, 4.89], [8.51, 2.11, 8.33], [1.07, 5.17, 5.06], [7.82, 13.72, 11.58], [6.06, 1.97, 5.08], [4.52, 3.05, 12.19], [0.89, 0.99, 11.75], [3.7, 9.64, 13.9]], "Te": [[6.43, 4.96, 9.26], [1.75, 4.03, 0.83], [7.38, 12.05, 7.06], [0.17, 7.06, 8.72], [13.56, 12.13, 0.93], [1.41, 10.71, 11.24], [3.87, 0.81, 1.98], [5.84, 8.17, 2.26], [11.73, 0.61, 6.69], [0.67, 2.89, 8.49], [3.9, 0.48, 8.46], [9.23, 12.76, 4.3], [7.78, 4.8, 3.01], [8.39, 3.24, 12.39], [12.45, 4.92, 11.67], [0.65, 1.34, 4.15], [10.75, 10.74, 11.65], [12.39, 7.13, 1.29]]}}, "density": {"method": "The volume that VASP's r²SCAN+rVV10 gave after the learned potential's quench.", "known_error": "It was about 4% under the measured density in 32 chalcogenide glasses and films.", "g_per_cm3": 5.35}, "thermal_conductivity": {"method": "Calculated by the harmonic theory of Allen and Feldman, in r²SCAN+rVV10 without spin, by our plane-wave PAW DFT code. That relaxed the cell's atoms again at its volume, to 0.003 eV/Å, and found its force constants by perturbation theory, at 300 eV and Γ. They were interpolated to 4×4×4 wavevectors. The long-ranged forces of the Born charges are left out in this cell, and the levels there are smeared by 0.05 eV. A mode's diffusivity sums its couplings to the others by the heat flux, and we gave that sum's delta function a Gaussian's standard deviation of 0.4 meV, which is four spacings of the lower half of the modes. The modes have Bose–Einstein statistics, and the structure is frozen at every temperature. Anharmonicity, the long free paths of sound waves, any electrons' heat and a film's interfaces are left out.", "known_error": "It usually reads low, and it failed its check on changes. For about 35 chalcogenide glasses and films at room temperature, it gave a median of about 0.75 of the measured value, and 0.6 to 1.15 for eight in ten. Most bulk selenides read about 0.7, as did Ge₂Sb₂Te₅, the best-measured film, while one laboratory's films and two Te-rich glasses mostly read high. It followed the changes among bulk Ge–Ga–Se glasses, but among like tellurides it did worse than assuming none. Other temperatures are unchecked, and many such glasses soften or crystallise below 600 K.", "at_300_k_w_per_m_k": 0.194, "along_x_y_and_z_at_300_k_w_per_m_k": [0.206, 0.18, 0.198], "by_temperature_w_per_m_k": {"100 K": 0.175, "150 K": 0.186, "200 K": 0.191, "250 K": 0.193, "300 K": 0.194, "400 K": 0.196, "500 K": 0.196, "600 K": 0.197}, "notes_on_the_results": {"cautions": ["Its response to a field was very uneven, or off by over 10% by the program's estimate, so it was run again without the field."]}}, "run_times": ["r²SCAN+rVV10 relaxation, perturbation theory with a field and Allen–Feldman sums in our DFT code (99 atoms): 1,088 s on 16 vCPUs (AMD EPYC).", "r²SCAN+rVV10 relaxation, perturbation theory and Allen–Feldman sums in our DFT code (99 atoms): 1,151 s on 16 vCPUs (AMD EPYC)."]}